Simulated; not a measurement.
{"formula": "MnInAlSe4", "space_group": "I-4", "property": "surface energy and band edges", "of": {"face": "(0 0 1)", "termination": "half a plane of Al, with 2 Se at 1.20 Å beneath it as cut"}, "method": {"name": "r²SCAN+rVV10 on a slab, with HSE06 for the band edges that are marked so", "program": "dft", "known_error": "Magnets with a gap are untested, and on ten faces of other crystals ionisation energies were on average 0.8 eV too low in r²SCAN and 0.4 eV off in HSE06, and up to 1.7 and 1.1 too low."}, "notes": ["The slab was started in the crystal's magnetic order, and no other was tried at the face.", "The band edges are the crystal's own, and leave out the face's states in the gap.", "The moments are sizes, for each element's outermost atoms, however deep those lie. Each is within a sphere whose radius is about 0.4 of its atom's shortest bond, so a change in that bond at the face changes the value by that alone.", "The cut leaves half of one plane on each side, and a face that ends in a whole plane can have very different values.", "The cut breaks 5.9 Al–Se (2.40 Å) bonds per nm², for the two new faces together.", "The slab's atoms weren't shaken in DFT, so any distortion that orders the orbitals at the face may have been missed. In our tests with a U on six faces whose ions have a choice of orbitals, shaking lowered two surface energies, by 12 and 23%.", "The slab is bare and stoichiometric. A learned potential (PET-OMat) chose its cut and starting positions, from which r²SCAN+rVV10 relaxed it, with its middle held. A reconstruction may have been missed.", "The remaining notes are on the crystal's structure and ground state.", "Without a U, the gap in r²SCAN+rVV10 of a compound with moments on an open d shell can be several times too narrow.", "r²SCAN+rVV10 can choose the wrong magnetic order, or give one to a crystal that really has none."], "caution": "Some of these results are doubtful; see the notes after them.", "structure": {"cell": {"a": 5.818, "c": 10.932}, "sites": [["Mn", "2a", 0, 0, 0], ["In", "2b", 0, 0, 0.5], ["Al", "2c", 0, 0.5, 0.25], ["Se", "8g", 0.2473, 0.2433, 0.1401]], "relaxed_in": "r²SCAN+rVV10", "starting_structure": "a calculated one, made by putting other elements into a structure from the Materials Project or the Crystallography Open Database and relaxing it with the learned potential PET-OMat", "slab": {"atoms": 84, "thickness_A": 16.4, "surface_cell": {"a": 11.64, "b": 11.64, "gamma": 90.0}}}, "values": {"surface_energy_J_per_m2": 0.82, "ionisation_energy_eV": 7.02, "electron_affinity_eV": 5.09, "ionisation_energy_hse06_eV": 7.48, "electron_affinity_hse06_eV": 4.9, "gap_at_face_eV": 0.64, "filled_surface_states_above_valence_top_eV": 1.29, "tensile_surface_stress_averaged_over_directions_N_per_m": -0.1, "outer_atoms_move_out_from_slab_middle_A": {"Al": -2.71}, "moment_within_spheres_of_topmost_atoms_μB": {"Mn": 4.15}, "their_moment_within_spheres_in_the_crystal_μB": {"Mn": 4.29}}, "ground_state": {"method": "r²SCAN+rVV10", "program": "dft", "energy_above_hull_meV_per_atom": 0, "magnetic_order": "antiferromagnetic"}, "notes_on_the_results": {"notes": ["Relaxing forms new Al–Se bonds of 2.51 Å in place of severed ones.", "It moves Al atoms by up to 2.7 Å, so the values are of a face that has rearranged, and may no longer end as it was cut."]}, "run_times": {"this_property": ["The learned potential PET-OMat, first guess at the structure, which DFT may not use (14 atoms): 13 s on 4 vCPUs (AMD EPYC).", "The learned potential PET-OMat, screening and relaxations of candidate slabs, 5 runs (at most 96 atoms): from 59 s (1 face) to 5.6 min (13 faces) on 16 vCPUs (AMD EPYC), summing to 11 min.", "r²SCAN+rVV10 single point, 27 runs (spin-polarised): from 11 s (14 atoms, 36 k-points) to 27 min (84 atoms, 30 k-points, cell with vacuum) on 16 vCPUs, summing to 3.0 h.", "r²SCAN+rVV10 single point (84 atoms, 36 k-points, spin-polarised, cell with vacuum): 12 min on 32 vCPUs (AMD EPYC).", "r²SCAN+rVV10 relaxation in a fixed cell, 2 runs (4 k-points, spin-polarised, cell with vacuum): 3.6 min (84 atoms, 7 steps) and 4.0 min (56 atoms, 8 steps) on 16 vCPUs (Intel Xeon).", "r²SCAN+rVV10 single point with band energies, 2 runs (spin-polarised): 16 s (14 atoms, 24 k-points, bands at 1 k-point) and 13 min (84 atoms, 9 k-points, bands at 14 k-points, cell with vacuum) on 16 vCPUs (Intel Xeon).", "HSE06 single point with band energies (14 atoms, 24 k-points, bands at 3 k-points, spin-polarised): 1.7 min on 16 vCPUs (Intel Xeon).", "HSE06 single point (56 atoms, 4 k-points, spin-polarised, cell with vacuum): 19 min on 16 vCPUs (Intel Xeon).", "Together these used 69 vCPU-hours.", "These runs were for 8 cuts of its faces together."]}}